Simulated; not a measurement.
{"formula": "Hf2ZrS6", "space_group": "C2/m", "property": "orbital make-up of the electronic states", "method": {"name": "r²SCAN+rVV10, with Löwdin's projections of the states", "program": "our DFT code", "known_error": "In our tests on 61 crystals, our DFT code and VASP agreed within 0.05 eV on a centre and 1 point on a share nine times in ten, but another choice of orbitals often changes a share by 10 to 60% of itself, and typically moves a centre by 0.1 eV, or by 0.3 for an early metal's d and 0.7 for a metal's p."}, "notes": ["Our DFT code projects the states on free atoms' orbitals, made orthogonal by Löwdin's method, and our own script averages over energy, so counts and shares are approximate.", "A shell's centre is the mean energy of the middle 80% of its filled states, over all its element's atoms, and its marks are the means around their 10% and 90% points. Its count includes its share of the bonds, so a formally empty shell has one too.", "Energies are from the valence-band top, and states are counted down to −17 eV. A shell may have gaps between its marks, so its centre is a mean and needn't be a level. Weight in a distant band can pull a mark far out, and the centre too.", "The shares of the highest filled and the lowest empty state are means over any states that are degenerate with them. Those within 0.3 eV can differ, since a flatter band nearby can outweigh that state.", "The rest of the states lies in shells that aren't named, such as most elements' outer s, or in no orbital, as between the atoms. Most metals' empty p shells aren't projected on, so their neighbours' counts and shares take in part of that weight.", "These states are calculated without spin–orbit coupling, which would split Hf 5d.", "The remaining notes are on the crystal's structure and ground state.", "The gap in r²SCAN+rVV10 is typically 20 to 30% too narrow, by our tests."], "structure": {"cell": {"a": 15.978, "b": 3.648, "c": 7.338, "beta": 103.73}, "sites": [["Hf", "4i", 0.3328, 0, 0.6663], ["Zr", "2a", 0, 0, 0], ["S", "4i", 0.1654, 0, 0.0913], ["S", "4i", 0.1691, 0, 0.5766], ["S", "4i", 0.4965, 0, 0.7533]], "relaxed_in": "r²SCAN+rVV10", "starting_structure": "a calculated one from the Alexandria database"}, "values": {"filled_shells": {"Hf 5d": {"electrons_per_atom": 2.6, "centre_eV": null, "lower_mark_eV": null, "upper_mark_eV": -1.7}, "Zr 4d": {"electrons_per_atom": 2.6, "centre_eV": null, "lower_mark_eV": null, "upper_mark_eV": -1.6}, "S 3p": {"electrons_per_atom": 4.6, "centre_eV": -2.37, "lower_mark_eV": -4.0, "upper_mark_eV": -0.8}}, "shares_within_0.3_eV_of_the_valence_band_top_percent": {"S 3p": 96, "Hf 5d": 1, "Zr 4d": 1, "the rest": 2}, "shares_within_0.3_eV_of_the_conduction_band_bottom_percent": {"Zr 4d": 37, "Hf 5d": 36, "S 3p": 19, "the rest": 8}, "shares_of_the_highest_filled_state_percent": {"S 3p": 98, "the rest": 2}, "shares_of_the_lowest_empty_state_percent": {"Zr 4d": 40, "Hf 5d": 35, "S 3p": 18, "the rest": 7}}, "ground_state": {"method": "r²SCAN+rVV10", "program": "our DFT code", "energy_above_hull_meV_per_atom": 8, "magnetic_order": "none"}, "notes_on_the_results": {"notes": ["Part of Hf 5d lies far down, among the s bands, which pull its lower mark down to −11.7 eV, and can pull its centre too, which comes out at −3.81 eV, so neither is given as a value.", "Part of Zr 4d lies far down, among the s bands, which pull its lower mark down to −10.2 eV, and can pull its centre too, which comes out at −3.45 eV, so neither is given as a value.", "The remaining notes are on the crystal's structure and ground state.", "Another structure of this formula, one from our own calculations in space group P-31m, lies 7 meV per atom below the crystal."]}, "run_times": {"this_property": ["Our DFT code, r²SCAN+rVV10 single point with density of states (9 atoms, 196 k-points, 2,048-point k-mesh for the density of states): 43 s on 16 vCPUs (AMD EPYC)."]}}